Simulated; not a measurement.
{"formula": "AgCu2CoF8", "space_group": "C2", "property": "electric field gradients and quadrupole couplings", "method": {"name": "r²SCAN+U+rVV10 (U = 3 eV on Cu and 2.3 eV on Co)", "program": "dft", "known_error": "In our tests on 74 crystals, none a known magnet or with a U, 83 quadrupole couplings lay typically 10% from the measured ones, but small ones can be far off, and in four salts with nearly degenerate d orbitals Fe's Mössbauer splittings were mostly 1.6 to 3 times too large."}, "notes": ["The gradients are for atoms at rest. Vzz is the tensor's principal value of largest size. A coupling is the size of eQVzz/h, for the isotope's tabulated quadrupole moment Q (Stone, IAEA, INDC(NDS)-0833, 2021). A site's number counts its element's sites in the structure's order.", "The gradients are those of the magnetic state, whose order, uneven filling of the orbitals or slight distortion can give a site a gradient or an asymmetry that the structure's symmetry forbids. Where it makes a site's atoms differ, the largest is given. An NQR line leaves out the hyperfine field of that order, which would split it.", "The remaining notes are on the crystal's structure and ground state.", "r²SCAN+U+rVV10 can choose the wrong magnetic order, or give one to a crystal that really has none.", "Where Cu is beyond divalent, the gap and the moments can be false: r²SCAN with a U gave both to LaCuO₃, whose films are paramagnetic metals (Wang et al., arXiv:2504.07369, 2025).", "With a U, an order of the d orbitals can distort a crystal far more than it really does."], "caution": "Some of these results are doubtful; see the notes after them.", "structure": {"cell": {"a": 6.953, "b": 11.223, "c": 4.999, "beta": 133.05}, "sites": [["Ag", "2a", 0, 0, 0], ["Cu", "2a", 0, 0.4014, 0], ["Cu", "2b", 0, 0.668, 0.5], ["Co", "2b", 0, 0.2508, 0.5], ["F", "4c", 0.1815, 0.5295, 0.9401], ["F", "4c", 0.2172, 0.1436, 0.4693], ["F", "4c", 0.221, 0.379, 0.5044], ["F", "4c", 0.2455, 0.7778, 0.9562]], "relaxed_in": "r²SCAN+U+rVV10 (U = 3 eV on Cu and 2.3 eV on Co)", "starting_structure": "a calculated one from the Alexandria database"}, "values": {"sites": {"Ag": {"Vzz_1e21_V_per_m2": 18.9, "asymmetry": 0.29}, "Cu1": {"Vzz_1e21_V_per_m2": 25.8, "asymmetry": 0.16, "Vzz_axis": "towards a neighbouring F", "isotope": "63Cu", "quadrupole_coupling_size_MHz": 137, "highest_NQR_line_MHz": 68.8}, "Cu2": {"Vzz_1e21_V_per_m2": 25.8, "asymmetry": 0.24, "Vzz_axis": "along a (towards a neighbouring F)", "isotope": "63Cu", "quadrupole_coupling_size_MHz": 137, "highest_NQR_line_MHz": 69.3}, "Co": {"Vzz_1e21_V_per_m2": -9.16, "asymmetry": 0.09, "isotope": "59Co", "quadrupole_coupling_size_MHz": 93.0, "highest_NQR_line_MHz": 19.9}, "F1": {"Vzz_1e21_V_per_m2": -10.0, "asymmetry": 1.0}, "F2": {"Vzz_1e21_V_per_m2": 9.63, "asymmetry": 0.9}, "F3": {"Vzz_1e21_V_per_m2": -9.44, "asymmetry": 0.62}, "F4": {"Vzz_1e21_V_per_m2": -6.99, "asymmetry": 0.94}}}, "ground_state": {"method": "r²SCAN+U+rVV10", "program": "dft", "energy_above_hull_meV_per_atom": 81, "magnetic_order": "ferrimagnetic"}, "notes_on_the_results": {"notes": ["By Löwdin's projections, Cu1's d orbitals hold 9.14 electrons, and dxy + dx²−y² − (dxz + dyz)/2 − dz² is +0.78, with z along the axis of Vzz; Cu2's d orbitals hold 9.14 electrons, and dxy + dx²−y² − (dxz + dyz)/2 − dz² is +0.80, with z along the axis of Vzz. These counts move charge from anions to cations, so they compare only between sites with like neighbours, and to about 0.03 electron. A positive imbalance makes Vzz more positive, but uneven p orbitals, which aren't counted, often outweigh it.", "Where the asymmetry is near 1, Vzz's sign and axis say little.", "The remaining notes are on the crystal's structure and ground state.", "The crystal's relaxation began in space group I-4 with 12 atoms in the primitive cell, and didn't keep that symmetry.", "The electrons with a U may settle in several states, and this is the lowest that a search found in this cell.", "The crystal has moments on Ag, which has no U, and in our tests on such compounds so narrow a gap in r²SCAN+U+rVV10 was typically a seventh of HSE06's."]}, "run_times": {"this_property": ["r²SCAN+U+rVV10 single point with electric field gradients (24 atoms, 144 k-points, spin-polarised): 1.8 min on 16 vCPUs (AMD EPYC).", "r²SCAN+U+rVV10 single point (24 atoms, 144 k-points, spin-polarised): 2.1 min on 16 vCPUs (AMD EPYC).", "Together these used 63 vCPU-minutes."]}}